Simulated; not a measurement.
{"formula": "AgZnAlF6", "space_group": "P-31c", "property": "point defect", "of": {"defect": "Si on Al's site"}, "method": {"name": "DD-RSH-CAM supercell at one k-point, with the atoms held where r²SCAN left them after a search in PBEsol, and corrected for its size", "program": "VASP 6.6.1, with our DFT code for the band gap and the permittivities, and pydefect 0.10.1 for the correction", "known_error": "Seventeen donors' levels were 0.19 eV from measured ones on average, but the six deeper than 0.1 eV were 0.4 off and the worst 1.7."}, "notes": ["Charges from +1 to −1 were calculated, in a supercell of 72 atoms whose images lie 10.2 Å apart. There, at one mean-value k-point, away from Γ, VASP relaxed eleven defect structures with PBEsol, and then, with r²SCAN, the best at each charge that the defect held. A relaxation stops, often at its first step in the second functional, once it is predicted to gain under 4 meV more in the first or 8 meV in the second, and that gain is counted. One that runs out of steps may have up to 50 meV left. The size correction (after Kumagai and Oba) uses a static permittivity of 5.9 to 6.0 by axis.", "VASP then ran DD-RSH-CAM on four of the defect's structures and on the perfect cell, with the atoms held. Those are the states that were stable in r²SCAN or might become so, and the hybrid hasn't tested any other charge. The valence-band top is the perfect cell's highest level, moved by r²SCAN's step from its k-point to the true top, and the gap of 8.7 eV is DD-RSH-CAM's by our DFT code. DD-RSH-CAM's share of exact exchange falls from 100% at short range to 45% at long range, which is the inverse of the crystal's electronic permittivity, and is half way between at 0.3 Å.", "Only the nearest neighbours are listed, so longer bonds may be left out.", "In our tests on seven alkali halides, DD-RSH-CAM's gap was within 0.45 eV of the measured one in five, and 0.8 and 1.3 eV too wide in the two fluorides. So this gap may be too wide, and levels may lie nearer one edge or both than is given.", "The remaining notes are on the crystal's structure and ground state.", "r²SCAN puts Cu's and Ag's filled d levels too high, so such a compound's gap is typically 1 to 2 eV too narrow, and can close."], "caution": "Some of these results are doubtful; see the notes after them.", "structure": {"cell": {"a": 5.159, "c": 10.248}, "sites": [["Ag", "2b", 0, 0, 0], ["Zn", "2c", "1/3", "2/3", 0.25], ["Al", "2d", "2/3", "1/3", 0.25], ["F", "12i", 0.0313, 0.3894, 0.6501]], "relaxed_in": "r²SCAN", "starting_structure": "a calculated one from the Alexandria database"}, "values": {"host_band_gap_eV": 8.69, "stable_charges": [1, -1], "transition_levels": [{"charges": "+1/-1", "above_valence_band_eV": 7.02, "below_conduction_band_eV": 1.67}]}, "ground_state": {"method": "r²SCAN", "program": "our DFT code", "energy_above_hull_meV_per_atom": 32, "magnetic_order": "none"}, "notes_on_the_results": {"notes": ["As the Fermi level rises through the gap, the defect's charge goes from +1 to −1. (+1/−1) lies 7.02 eV above the valence-band top and 1.67 eV below the conduction-band bottom. It takes more than one electron at once (negative U), and there the charge 0 lies 0.92 eV higher.", "Counting from the valence-band top, the study from r²SCAN's energies, in HSE06's gap of 4.6 eV, has (+1/−1) at 3.78 eV. That puts (+1/−1) 0.87 eV below HSE06's conduction-band bottom.", "At a charge of +1, it has 6 F at 1.71 Å, where Al had 6 F at 1.81 Å. At a charge of −1, it has 6 F at 1.64 to 1.72 Å, where Al had 6 F at 1.81 Å, and lies 0.8 Å off the site, and one Ag atom has moved 1.4 Å off its site.", "At a charge of −1, DD-RSH-CAM leaves a force of 0.7 eV/Å, net of any in the perfect cell, on an atom, so that state might gain up to some tenths of an eV by relaxing.", "At a charge of −1 the extra electrons spread widely from each of the search's usual starting structures that settled in PBEsol, whose conduction band lies too low. So four distorted starting structures were relaxed again at a k-point where that band lies 0.96 eV higher. The lowest structure that kept those electrons localised was relaxed in r²SCAN at the usual k-point, and kept them there too."]}, "run_times": {"this_property": ["Our DFT code, r²SCAN DFPT permittivity and Born charges with their ground state (18 atoms, 48 k-points, further k-points of its own for the field's response): 20 s on 16 vCPUs (AMD EPYC).", "Our DFT code, RPA@r²SCAN dielectric matrix at one q-point with its ground state (18 atoms, 4 k-points, 986 empty bands, 150 eV screening cutoff): 27 s on 16 vCPUs (Intel Xeon).", "Our DFT code, DD-RSH-CAM single point (18 atoms, 32 k-points): 49 s on 16 vCPUs (Intel Xeon).", "Our DFT code, DD-RSH-CAM's screened stand-in single point with band energies (18 atoms, 32 k-points, bands at 2 k-points): 57 s on 16 vCPUs (Intel Xeon).", "Our DFT code, r²SCAN single point, 2 runs (18 atoms): 7 s (48 k-points) and 13 s (196 k-points) on 4 vCPUs (AMD EPYC).", "Our DFT code, HSE06 single point with band energies (18 atoms, 32 k-points, bands at 2 k-points): 34 s on 16 vCPUs (Intel Xeon).", "Our DFT code, r²SCAN single point with band energies (18 atoms, 108 k-points, bands at 4 k-points): 12 s on 4 vCPUs (AMD EPYC).", "Our DFT code, r²SCAN DFPT Γ-point phonons, permittivity and Born charges with their ground state (18 atoms, 48 k-points, further k-points of its own for the field's response): 45 s on 16 vCPUs (AMD EPYC).", "pydefect, finite-size charge corrections, 16 runs: 2 to 4 s each on 4 vCPUs (AMD EPYC), summing to 45 s.", "Its runs, timed or not, include those on the perfect crystal, and the semilocal search for the defect's structures."]}}